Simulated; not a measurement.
{"title": "On HfF₄(100) with one added HfF₄ unit, one Hf atom takes 2 PMe₃", "sort": "ligand addition", "process": "A model of a step in thermal atomic layer etching. Materials and reagents are varied systematically, so this pair needn't be a known or workable etch.", "surface": "HfF₄(100) with one added HfF₄ unit. The reacting atom is the added Hf. As prepared it has 6 F as neighbours, of which 2 F are terminal. But the starting surface here is a rebuilt form that a search found, 0.09 eV below the prepared one in r²SCAN+rVV10, in which the Hf atom has 6 F as neighbours.", "notation": "Each energy is that of its equation's right side less the left, so it's negative where energy is released. What isn't in square brackets is a gas. PMe₃ is trimethylphosphine.", "series": [{"series": "On fluorides and fluorinated surfaces, a metal atom takes 2 PMe₃", "what_changes": "the surface", "here": "HfF₄(100) with one added HfF₄ unit"}, {"series": "On surfaces of HfF₄, a metal atom takes 2 PMe₃", "what_changes": "the face or the site", "here": "HfF₄(100) with one added HfF₄ unit"}, {"series": "On HfF₄(100) with one added HfF₄ unit, one Hf atom takes 2 of a neutral base", "what_changes": "the ligand", "here": "PMe₃"}, {"series": "On HfF₄(100) with one added HfF₄ unit, one Hf atom takes one PMe₃ after another", "what_changes": "their number", "here": 2}], "method": {"slab": "The slab was cut from the crystal, at r²SCAN+rVV10's lattice, as a stoichiometric and nonpolar one whose ending the learned potential PET-MAD chose. Both its sides were relaxed in r²SCAN+rVV10 before its lowest atoms were held. One formula unit was then put on top, in the lowest place that the potential found, as a model of a rough surface. A search with that potential then led to a lower form of its top, which DFT confirmed and relaxed. For this record DFT relaxed all but the 54 held atoms of the slab's 165 (Hf₃₃F₁₃₂), in a periodic cell of 12.51 by 12.51 Å at 104° (1.52 nm²) that is 35 Å high.", "dft": "Plane-wave PAW DFT in our DFT code, with a cutoff of 570 eV (around which the plane waves fade out), the Γ point alone, Gaussian smearing of 0.02 eV and a dipole correction. Each gas is one molecule in a box, at the same cutoff. Structures were converged on r²SCAN+rVV10's own forces, to 0.03 eV/Å unless a doubt says otherwise, by our optimiser, in which a learned potential only chooses the next point. Each energy is then a single point with a search for lower electronic states, magnetic ones included. The values in HSE06-D3(BJ), rev-vdW-DF2, RPBE and ωB97M-V are such single points on r²SCAN+rVV10's structures, and not those methods' own minima or saddles. RPBE has no dispersion term, so can put a state that dispersion binds, as it does a large adsorbed molecule, far too high.", "search": "Each changed surface was searched with the potential PET-MAD-S 1.6, learned from r²SCAN without spin, with D3(BJ) added, in 192 to 480 relaxations from random starts, short hot dynamics, ligands placed anew and hops of anions. Only forms in which every ligand is whole and bonded to the reacting atom, and no other metal atom has moved by over 1.6 Å, were counted. Those counts include a deeper search, from new starts and with more moves of anions, for the surface with 2 PMe₃ on its Hf atom and the surface without its Hf atom and 4 F. The vacancy was also searched without the limit on moves, which gained 0.1 eV at most. More starts were then made from these states' forms and their relatives' (with other ligands, or more or fewer, on this slab or a like one), and most were first relaxed and ranked with a second learned potential. Such a start led DFT to the given form of [the starting surface]. This record's counts and times leave out that ranking, and the starts that weren't kept. Molecules' shapes and spins were searched with the learned potential OrbMol-v2. DFT relaxed the lowest one or few of each, and its own lowest is given. A lower form may exist.", "crystal": "The bulk crystal is HfF₄ in the space group C2/c, relaxed in r²SCAN+rVV10, with a 3×3×4 mesh of k-points."}, "known_errors": ["This sort of step hasn't been checked against measurements on surfaces.", "A search with twice the effort and another seed led DFT to a form of one of the changed surfaces over 0.1 eV lower in 11 of 46 repeated cases (by up to 1.33 eV). Those repeats were made without any deeper search. On halides, slabs with 1.5 to 2.1 times the atoms changed 12 cases' energies by 0.076 eV on average (2.1% of their mean size), and by at most 0.22. VASP, on the same structures and where it found the same total moments, changed 26 cases' energies by 0.035 eV on average (1.3% of their mean size), and by at most 0.18. A finer k-mesh changed 24 cases' energies by 0.007 eV on average (0.2% of their mean size), and by at most 0.08.", "With two or more ligands on the atom, one search alone can miss a far lower form. ", "Molecules and crystals passed our check of the changes between like cases, against measured or tabulated enthalpies, which include the vibrations that these energies lack. r²SCAN+rVV10's mean errors, with their shares of the enthalpies' mean size, were 0.17 eV (5%) for 19 sublimations of halides, 0.10 eV (9%) for 13 gaseous dimers and adducts, 0.31 eV (33%) for 9 gas reactions that each exchange two to four F for Cl (half of it from InF₃ alone) and 0.33 eV (35%) for 4 reactions that form gaseous acetylacetonates. In the first two groups its values mostly lie above the enthalpies. On r²SCAN+rVV10's structures the four shares were 4, 8, 50 and 52% in HSE06-D3(BJ); 11, 10, 39 and 46% in rev-vdW-DF2; 43, 42, 41 and 53% in RPBE; 4, 5, 35 and 24% in ωB97M-V.", "Energies are electronic ones, extrapolated to no smearing, with no zero-point, thermal or entropy terms and no spin–orbit coupling. They hold for this slab and coverage, and the slab's size wasn't varied for this case.", "These are differences between minima. No barrier was calculated, nor any decomposition of the ligands, and each gas is the one written molecule, though some would condense or form larger ones."], "values": [{"quantity": "energy to take up the last ligand", "definition": "[the surface with 1 PMe₃ on its Hf atom] + PMe₃ → [the surface with 2 PMe₃ on its Hf atom]", "eV": {"r²SCAN+rVV10": -1.21, "HSE06-D3(BJ)": -1.28, "rev-vdW-DF2": -1.12, "RPBE": -0.43, "ωB97M-V": -1.18}, "agreement": "The 4 methods with dispersion agree on the sign, and span 0.16 eV, or 13% of r²SCAN+rVV10's value. RPBE, without dispersion, has the same sign as r²SCAN+rVV10."}, {"quantity": "energy for the atom to leave with its ligands", "definition": "[the surface with 2 PMe₃ on its Hf atom] → [the surface without its Hf atom and 4 F] + HfF₄(PMe₃)₂", "eV": {"r²SCAN+rVV10": 3.13, "HSE06-D3(BJ)": 2.84, "rev-vdW-DF2": 2.38, "RPBE": 0.22, "ωB97M-V": 3.14}, "agreement": "The 4 methods with dispersion agree on the sign, and span 0.76 eV, or 24% of r²SCAN+rVV10's value. RPBE, without dispersion, has the same sign as r²SCAN+rVV10."}, {"quantity": "energy for the atom to leave as its plain halide", "definition": "[the starting surface] → [the surface without its Hf atom and 4 F] + HfF₄", "eV": {"r²SCAN+rVV10": 2.21, "HSE06-D3(BJ)": 1.61, "rev-vdW-DF2": 1.27, "RPBE": -0.78, "ωB97M-V": 2.27}, "agreement": "The 4 methods with dispersion agree on the sign, and span 1.00 eV, or 45% of r²SCAN+rVV10's value. RPBE, without dispersion, has the opposite sign to r²SCAN+rVV10."}, {"quantity": "energy of the whole removal from this site", "definition": "[the starting surface] + 2 PMe₃ → [the surface without its Hf atom and 4 F] + HfF₄(PMe₃)₂", "eV": {"r²SCAN+rVV10": 0.43, "HSE06-D3(BJ)": -0.13, "rev-vdW-DF2": -0.24, "RPBE": -1.54, "ωB97M-V": 0.58}, "agreement": "The 4 methods with dispersion disagree on the sign, and span 0.82 eV, or 191% of r²SCAN+rVV10's value. RPBE, without dispersion, has the opposite sign to r²SCAN+rVV10."}, {"quantity": "energy of the whole removal from the bulk crystal", "definition": "[one Hf atom's share of the bulk crystal] + 2 PMe₃ → HfF₄(PMe₃)₂", "eV": {"r²SCAN+rVV10": 0.95, "HSE06-D3(BJ)": 0.65, "rev-vdW-DF2": 0.47, "RPBE": -0.27, "ωB97M-V": 1.08}, "agreement": "The 4 methods with dispersion agree on the sign, and span 0.61 eV, or 64% of r²SCAN+rVV10's value. RPBE, without dispersion, has the opposite sign to r²SCAN+rVV10."}], "notes": ["HSE06-D3(BJ), rev-vdW-DF2 and above all RPBE put the prepared surface below the rebuilt one, which shifts their values wherever only one side is rebuilt.", "In the search for the surface with 2 PMe₃ on its Hf atom, the learned potential met a form 0.77 eV below its own lowest, in which a ligand broke up or bonded to another atom than a metal's, and which DFT didn't calculate. That form was passed over, so the state may be metastable.", "With 2 PMe₃, 1 of the surface's own F has gone to a new site, and that state's energy includes this, on which the methods can differ much."], "states": {"about": "All of these are r²SCAN+rVV10's, unless a key names another method. An atom's number is its place in the cell, and a bonded neighbour is any atom within about 1.3 times the sum of the covalent radii. A slab's gap and edges are those of the whole thin slab at its k-points, surface states and underside included, so they aren't the material's own. Where a molecule has no bound empty level, its LUMO is a state of its box. The dipole is the whole cell's, and is positive where its positive end is on top. Numbers differ from state to state. Positions are those of the reacting atom, its ligands and their bonded neighbours, or of the atoms around a vacancy, with the vacuum along +z.", "each": [{"state": "the starting surface", "formula": "Hf₃₃F₁₃₂", "other_starts_relaxed_by_dft_lie_higher_by_eV": [0.09], "bonded_neighbours_Å": {"Hf161": "F165 1.88, F150 1.98, F163 2.03, F162 2.05, F144 2.06, F164 2.07"}, "bonds_that_tie_it_to_the_surface_Å": {"Hf161": [1.98, 2.03, 2.05, 2.06, 2.07]}, "bader_charges_e": {"Hf161": 2.91}, "gap_eV": {"r²SCAN+rVV10": 5.83, "HSE06-D3(BJ)": 7.43}, "band_edges_from_the_vacuum_eV": {"r²SCAN+rVV10": {"highest_filled": -10.15, "lowest_empty": -4.32}, "HSE06-D3(BJ)": {"highest_filled": -11.32, "lowest_empty": -3.89}}, "dipole_e_Å": 0.37, "positions_Å": "F144 2.66 -0.51 17.29; F150 2.11 -2.61 18.68; Hf161 2.89 -0.89 19.29; F162 3.44 1.08 19.09; F163 0.98 -0.21 19.30; F164 4.79 -1.47 18.71; F165 3.14 -1.11 21.14"}, {"state": "the surface with 1 PMe₃ on its Hf atom", "formula": "Hf₃₃PC₃H₉F₁₃₂", "other_starts_relaxed_by_dft_lie_higher_by_eV": [0.08, 0.08, 0.09], "bonded_neighbours_Å": {"Hf161": "F162 1.90, F165 1.91, F150 2.09, F144 2.18, F163 2.22, F164 2.27, P166 2.70"}, "bonds_that_tie_it_to_the_surface_Å": {"Hf161": [2.09, 2.18, 2.22, 2.27]}, "ligands'_bonds_to_metal_atoms_Å": ["PMe₃: P166–Hf161 2.70"], "rise_from_its_starting_place_Å": 0.54, "bader_charges_e": {"Hf161": 2.78, "P166": 1.71, "sum over the ligands": 0.27}, "gap_eV": {"r²SCAN+rVV10": 3.31, "HSE06-D3(BJ)": 4.3}, "dipole_e_Å": 0.86}, {"state": "the surface with 2 PMe₃ on its Hf atom", "formula": "Hf₃₃P₂C₆H₁₈F₁₃₂", "other_starts_relaxed_by_dft_lie_higher_by_eV": [0.09, 0.17, 0.19, 0.19], "bonded_neighbours_Å": {"Hf161": "F165 1.93, F147 1.94, F163 2.07, F162 2.15, F144 2.25, P166 2.75, P179 2.78"}, "bonds_that_tie_it_to_the_surface_Å": {"Hf161": [2.07, 2.15, 2.25]}, "ligands'_bonds_to_metal_atoms_Å": ["PMe₃: P166–Hf161 2.75", "PMe₃: P179–Hf161 2.78"], "rise_from_its_starting_place_Å": 0.83, "bader_charges_e": {"Hf161": 2.7, "P166": 1.71, "P179": 1.69, "sum over the ligands": 0.45}, "gap_eV": {"r²SCAN+rVV10": 3.05, "HSE06-D3(BJ)": 4.04}, "band_edges_from_the_vacuum_eV": {"r²SCAN+rVV10": {"highest_filled": -6.08, "lowest_empty": -3.02}, "HSE06-D3(BJ)": {"highest_filled": -6.66, "lowest_empty": -2.62}}, "dipole_e_Å": 1.47, "positions_Å": "F144 3.43 1.30 19.11; F147 2.31 0.59 21.41; Hf161 3.02 -0.67 20.12; F162 1.37 -0.39 18.79; F163 4.09 -1.11 18.40; F165 3.90 -2.18 20.94; P166 5.21 0.38 21.40; C167 5.03 -0.15 23.13; C168 6.92 -0.09 21.02; C169 5.19 2.20 21.53; H170 5.08 -1.24 23.18; H171 4.06 0.18 23.51; H172 5.82 0.28 23.75; H173 7.61 0.37 21.73; H174 7.18 0.23 20.01; H175 7.00 -1.17 21.06; H176 5.90 2.54 22.29; H177 4.18 2.52 21.79; H178 5.47 2.63 20.57; P179 1.14 -2.09 21.58; C180 1.60 -1.69 23.30; C181 1.22 -3.91 21.59; C182 -0.63 -1.67 21.56; H183 2.63 -1.99 23.47; H184 0.95 -2.22 24.00; H185 1.51 -0.62 23.46; H186 2.27 -4.20 21.65; H187 0.68 -4.30 22.45; H188 0.79 -4.31 20.68; H189 -0.74 -0.59 21.68; H190 -1.09 -1.95 20.61; H191 -1.15 -2.18 22.37"}, {"state": "PMe₃", "formula": "PC₃H₉", "bader_charges_e": {"P1": 1.6}}, {"state": "the surface without its Hf atom and 4 F", "formula": "Hf₃₂F₁₂₈", "other_starts_relaxed_by_dft_lie_higher_by_eV": [0.29], "bonded_neighbours_Å": {"F144": "Hf24 1.88", "F149": "Hf32 1.87", "F160": "Hf29 1.87", "Hf24": "F144 1.88, F145 1.91, F123 2.11, F118 2.12, F132 2.16, F117 2.19, F133 2.23", "Hf25": "F143 1.87, F133 2.01, F119 2.02, F110 2.02, F124 2.04, F116 2.11", "Hf32": "F149 1.87, F111 2.06, F138 2.06, F135 2.07, F115 2.09, F140 2.13, F137 2.18", "Hf27": "8 F at 2.06 to 2.13"}, "gap_eV": {"r²SCAN+rVV10": 6.04, "HSE06-D3(BJ)": 7.61}, "dipole_e_Å": 0.0, "positions_Å": "Hf24 2.93 2.69 17.87; Hf25 -0.49 0.46 17.83; Hf27 2.47 -0.37 15.09; Hf32 2.19 -4.04 16.97; F144 3.65 1.93 19.43; F149 2.15 -3.84 18.83; F160 5.85 -2.02 18.85"}, {"state": "HfF₄(PMe₃)₂", "formula": "HfP₂C₆H₁₈F₄", "bonded_neighbours_Å": {"Hf1": "F4 1.92, F5 1.92, F2 1.96, F3 1.96, P6 2.82, P19 2.82"}, "bader_charges_e": {"Hf1": 2.71, "F2": -0.76, "F3": -0.76, "F4": -0.73, "F5": -0.73, "P6": 1.66, "P19": 1.66}, "homo_lumo_gap_eV": {"r²SCAN+rVV10": 5.17, "HSE06-D3(BJ)": 6.05}, "positions_Å": "Hf1 10.52 8.32 10.66; F2 9.21 6.86 10.71; F3 10.96 10.17 10.22; F4 11.05 8.31 12.51; F5 11.93 7.44 9.70; P6 8.31 9.80 11.62; C7 8.81 10.58 13.19; C8 6.75 8.95 12.04; C9 7.78 11.23 10.62; H10 9.09 9.81 13.90; H11 8.01 11.20 13.60; H12 9.69 11.20 13.01; H13 6.04 9.63 12.51; H14 6.97 8.13 12.72; H15 6.32 8.53 11.14; H16 7.31 10.89 9.70; H17 7.08 11.86 11.17; H18 8.67 11.80 10.35; P19 9.27 8.42 8.13; C20 7.49 8.04 8.07; C21 9.43 9.91 7.09; C22 9.99 7.10 7.10; H23 6.92 8.85 8.52; H24 7.32 7.13 8.65; H25 7.14 7.90 7.04; H26 9.01 9.76 6.09; H27 10.49 10.16 7.00; H28 8.93 10.75 7.57; H29 9.52 7.06 6.11; H30 9.85 6.15 7.61; H31 11.06 7.27 7.00"}, {"state": "HfF₄", "formula": "HfF₄", "bonded_neighbours_Å": {"Hf1": "F5 1.89, F2 1.89, F4 1.89, F3 1.89"}, "bader_charges_e": {"Hf1": 2.78, "F5": -0.69}}]}, "run_times": ["r²SCAN+rVV10 relaxation in our DFT code, with the learned potential PET-MAD choosing the steps, 15 runs (160 to 191 atoms): 95 to 584 s each on 16 vCPUs (AMD EPYC, AMD EPYC 9755, Intel Xeon).", "r²SCAN+rVV10 single point in our DFT code, with a search for lower electronic states, 15 runs (160 to 191 atoms): 224 to 675 s each on 16 vCPUs (AMD EPYC, AMD EPYC 9755, Intel Xeon).", "search for low forms with the learned potential PET-MAD and D3(BJ), 7 runs (160 to 191 atoms): 3,351 to 6,063 s each on 16 vCPUs (AMD EPYC).", "search for low forms with the learned potential PET-MAD and D3(BJ) (165 atoms): 3,298 s on 32 vCPUs (AMD EPYC).", "rev-vdW-DF2 single point in our DFT code, with a search for lower electronic states, 5 runs (160 to 191 atoms): 113 to 202 s each on 16 vCPUs (AMD EPYC, AMD EPYC 9755, Intel Xeon).", "RPBE single point in our DFT code, with a search for lower electronic states, 5 runs (160 to 191 atoms): 76 to 244 s each on 16 vCPUs (AMD EPYC, AMD EPYC 9755, Intel Xeon).", "HSE06-D3(BJ) single point in our DFT code, with a search for lower electronic states, 2 runs (165 to 191 atoms): 26 to 34 s each on one H100.", "ωB97M-V single point in our DFT code, with a search for lower electronic states, 3 runs (165 to 191 atoms): 84 to 97 s each on one H100.", "HSE06-D3(BJ) single point in our DFT code, with a search for lower electronic states (178 atoms): 2,764 s on 16 vCPUs (Intel Xeon).", "a run of our DFT code that needed more memory (178 atoms): 2,568 s on 16 vCPUs (AMD EPYC).", "search for a molecule's low forms with the learned potential OrbMol-v2, 3 runs (5 to 31 atoms): 16 to 70 s each on 8 vCPUs (AMD EPYC, Intel Xeon).", "r²SCAN+rVV10 relaxation of a molecule in our DFT code, with the learned potential OrbMol-v2 choosing the steps, 3 runs (5 to 31 atoms): 21 to 67 s each on 16 vCPUs (AMD EPYC).", "r²SCAN+rVV10 single point of a molecule in our DFT code, with a search for lower electronic states, 2 runs (5 to 13 atoms): 38 to 57 s each on 8 vCPUs (AMD EPYC).", "rev-vdW-DF2 single point of a molecule in our DFT code, with a search for lower electronic states, 2 runs (5 to 13 atoms): 22 s each on 8 vCPUs (AMD EPYC).", "RPBE single point of a molecule in our DFT code, with a search for lower electronic states, 2 runs (5 to 13 atoms): 11 to 13 s each on 8 vCPUs (AMD EPYC).", "HSE06-D3(BJ) single point of a molecule in our DFT code, with a search for lower electronic states (13 atoms): 32 s on 8 vCPUs (AMD EPYC).", "ωB97M-V single point of a molecule in our DFT code, with a search for lower electronic states (13 atoms): 83 s on 8 vCPUs (AMD EPYC).", "HSE06-D3(BJ) single point in our DFT code, with a search for lower electronic states, 2 runs (160 atoms): 26 to 27 s each on one H200.", "ωB97M-V single point in our DFT code, with a search for lower electronic states, 2 runs (160 atoms): 71 to 72 s each on one H200.", "r²SCAN+rVV10 single point of a molecule in our DFT code, with a search for lower electronic states (31 atoms): 134 s on 16 vCPUs (AMD EPYC).", "rev-vdW-DF2 single point of a molecule in our DFT code, with a search for lower electronic states (31 atoms): 42 s on 16 vCPUs (AMD EPYC).", "RPBE single point of a molecule in our DFT code, with a search for lower electronic states (31 atoms): 41 s on 16 vCPUs (AMD EPYC).", "HSE06-D3(BJ) single point of a molecule in our DFT code, with a search for lower electronic states, 2 runs (5 to 31 atoms): 11 to 16 s each on one H200.", "ωB97M-V single point of a molecule in our DFT code, with a search for lower electronic states (31 atoms): 53 s on one H200.", "ωB97M-V single point of a molecule in our DFT code, with a search for lower electronic states (5 atoms): 17 s on one H100.", "r²SCAN+rVV10 single point of the bulk crystal in our DFT code, with a search for lower electronic states (30 atoms): 32 s on 16 vCPUs (AMD EPYC).", "rev-vdW-DF2 single point of the bulk crystal in our DFT code, with a search for lower electronic states (30 atoms): 13 s on 16 vCPUs (AMD EPYC).", "RPBE single point of the bulk crystal in our DFT code, with a search for lower electronic states (30 atoms): 12 s on 16 vCPUs (AMD EPYC).", "HSE06-D3(BJ) single point of the bulk crystal in our DFT code, with a search for lower electronic states (30 atoms): 26 s on one H200.", "ωB97M-V single point of the bulk crystal in our DFT code, with a search for lower electronic states (30 atoms): 43 s on one H200."]}